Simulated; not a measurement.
{"formula": "Na2Zn(CO3)2", "space_group": "R-3", "property": "spin–orbit splittings at the band edges", "method": {"name": "r²SCAN with spin–orbit coupling", "program": "dft", "known_error": "In our tests on 11 semiconductors with no atom heavier than tellurium, r²SCAN's split-off energies were typically 5% under the measured ones (in Carrier and Wei, arXiv:cond-mat/0403409), while its gaps are usually too narrow, and its spin splittings have had only one test against measurement (Sakano et al., arXiv:1205.3005)."}, "notes": ["The bands, and so the gap, were made self-consistent with spin–orbit coupling, with no atom moved.", "The crystal has an inversion, which with time reversal keeps every level twofold, so no band's spins are split.", "Coordinates of k are in the reciprocal axes of the conventional cell.", "The remaining notes are on the crystal's structure and ground state.", "The gap in r²SCAN is typically 20 to 30% too narrow, by our tests."], "values": {"r²SCAN_gap_without_the_coupling_eV": 4.39, "r²SCAN_gap_with_the_coupling_eV": 4.39, "valence_top_at": "zone-boundary point k = (0, 0.5, 1)", "conduction_bottom_at": "Γ", "valence_spin_splitting_meV": 0, "valence_spin_splitting_coefficient_α_eV_Å": 0, "conduction_spin_splitting_meV": 0, "conduction_spin_splitting_coefficient_α_eV_Å": 0}, "structure": {"cell": {"a": 4.918, "c": 16.318}, "sites": [["Na", "6c", 0, 0, 0.1938], ["Zn", "3a", 0, 0, 0], ["C", "6c", 0, 0, 0.4094], ["O", "18f", 0.0462, 0.441, 0.2554]], "relaxed_in": "r²SCAN", "starting_structure": "a calculated one, made by putting other elements into a structure from the Materials Project or the Crystallography Open Database and relaxing it with the learned potential PET-OMat"}, "ground_state": {"method": "r²SCAN", "program": "dft", "energy_above_hull_meV_per_atom": 2, "magnetic_order": "none"}, "notes_on_the_results": {"notes": ["Without the coupling, neither edge is a threefold level that lies clear of the other bands, so no split-off energy is given."]}, "run_times": {"this_property": ["r²SCAN+SOC single point with band energies (11 atoms, 98 k-points, with a search for the band edges over many further k-points): 5 s on 16 vCPUs (AMD EPYC)."]}}